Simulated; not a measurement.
{"material": "amorphous As₃₇Ge₂₈Se₃₅", "family": "selector and phase-change alloys", "design": {"base": "Se", "second": "Ge", "second_percent": 28, "third": "As", "third_percent": 37, "fourth": null, "fourth_percent": 0}, "nominal_atomic_percent": {"As": 37.0, "Ge": 28.0, "Se": 35.0}, "method": "One cell of this glass, which learned potentials quenched from the melt and DFT then relaxed. One cell's values scatter about the glass's. The melts were cooled under a load, which was chosen to bring six trial glasses near their measured densities. So fast a quench leaves more disorder than a real glass has, and the composition may really crystallise or unmix. VASP then calculated the cells in r²SCAN+rVV10 at one k-point, without spin. A cell counts as relaxed if no force is over 0.15 eV/Å. A learned potential proposes how the ions follow a strain or a field, and directions in which it slides are pinned. That can leave one cell's modulus a fifth too high. The moduli are Voigt's averages, an upper bound. Neighbours are counted within 0.4 Å of the sum of their covalent radii but not across four-membered rings, and their means are over the atoms. The mean bond length averages each kind of bond's median. The formation energy is from the elements' crystals and molecules, whose runs had their own cutoff and k-meshes, with no correction. The electrons' responses are plain r²SCAN's. The spectrum is of independent electrons on a finer mesh, with the empty bands raised by HSE06's shift. Tauc's line is fitted where α is 100,000 to 400,000 per cm. The index is at 1550 nm, from that spectrum alone. The index leaves out the defects' absorption, below the Tauc gap or under 0.25 eV in r²SCAN. A nearly gapless cell's index can be a fifth from the others'.", "check_against_measurements": {"summary": "Against measurements on chalcogenide films and glasses, this method's mean error, and its root-mean-square error in a change, were: density 3% low and 4% (32 cases, and 1 with no value); Young's modulus 14% low and 20% (32 cases); index 7% high and 11% (18 cases); dielectric constant κ 4% high and 24% (8 cases, and 2 with no value); Tauc gap 22% low and 29% (27 cases). Over amorphous materials of all sorts, they were 1% high and 2% for 50 bond lengths, and 1% high and 13% for 53 coordination numbers. Between like materials the Tauc gap did no better than predicting no change. There were too few cases to judge dielectric constant κ. No formation energy or thermal conductivity was compared.", "properties": {"density": {"bar": "met", "least_change_taken_as_resolved": "10%"}, "Young's modulus": {"bar": "missed, with an error in a change of 20%, against a bar of 13% and 44% for predicting no change", "least_change_taken_as_resolved": "22%"}, "refractive index": {"bar": "missed, with an error in a change of 11%, against a bar of 3.5% and 22% for predicting no change", "least_change_taken_as_resolved": "13%"}, "mean bond length": {"bar": "missed, with an error in a change of 2.7% among films, against a bar of 2% and 22% for predicting no change", "least_change_taken_as_resolved": "4%"}, "mean coordination number": {"bar": "missed, with an error in a change of 13% (15% among films), against a bar of 10% and 69% for predicting no change", "least_change_taken_as_resolved": "17%"}}, "failed": {"Tauc gap, between like materials": "an error in a change of 29%, against a bar of 9% and 24% for predicting no change"}}, "atoms_in_the_cell": {"As": 36, "Ge": 27, "Se": 34}, "density_g_per_cm3": 4.62, "youngs_modulus_gpa": 25.89, "mean_coordination": 2.928, "mean_bond_length_angstrom": 2.446, "formation_energy_ev_per_atom": -0.043, "static_dielectric_constant": 13.724, "refractive_index": 3.276, "tauc_gap_ev": 1.163, "bulk_modulus_gpa": 18.17, "shear_modulus_gpa": 10.253, "electronic_dielectric_constant": 9.614, "hse06_gap_between_levels_at_gamma_ev": 1.281, "failures": [], "structure_from_the_learned_potential": {"cubic_cell_side_angstrom": 13.82, "positions_angstrom": {"As": [[0.655, 2.646, 9.141], [5.415, 2.198, 0.935], [7.614, 8.796, 11.341], [5.409, 8.331, 2.603], [3.706, 0.82, 6.947], [11.773, 10.352, 4.058], [2.501, 5.85, 7.132], [12.703, 4.374, 11.528], [7.442, 11.537, 7.388], [4.186, 12.909, 13.03], [11.102, 4.422, 9.692], [5.203, 6.502, 9.135], [12.886, 6.27, 4.555], [2.608, 2.961, 2.499], [9.437, 5.936, 13.08], [3.654, 6.85, 3.525], [6.366, 12.746, 5.535], [3.111, 2.633, 0.081], [3.885, 9.961, 1.522], [2.05, 6.042, 10.592], [2.287, 8.739, 4.395], [2.423, 6.256, 1.493], [4.52, 1.521, 3.15], [7.205, 12.49, 10.83], [6.106, 13.713, 0.502], [0.628, 9.191, 2.562], [11.931, 6.542, 12.493], [0.74, 5.157, 8.701], [9.203, 3.147, 10.477], [3.007, 7.533, 8.856], [7.212, 10.835, 12.646], [1.366, 1.608, 6.856], [8.31, 8.029, 13.584], [7.566, 0.615, 12.408], [2.054, 8.589, 0.631], [8.146, 3.633, 8.24]], "Ge": [[11.477, 0.409, 5.192], [10.073, 4.457, 6.924], [10.15, 9.687, 2.338], [10.476, 6.882, 9.49], [5.916, 10.104, 8.733], [9.893, 12.61, 9.186], [0.924, 7.286, 5.864], [0.206, 6.789, 2.456], [5.011, 13.599, 10.835], [13.223, 3.868, 4.745], [0.5, 13.511, 11.771], [0.157, 0.098, 5.163], [10.066, 11.214, 5.521], [3.196, 0.325, 9.286], [12.951, 7.201, 9.092], [12.03, 0.715, 11.884], [5.386, 7.792, 11.21], [4.805, 10.519, 13.13], [7.719, 2.216, 5.0], [11.665, 11.206, 12.568], [7.647, 6.405, 4.138], [0.949, 1.22, 3.057], [9.731, 5.075, 1.633], [8.364, 12.423, 4.14], [2.134, 0.418, 13.517], [6.299, 6.992, 0.748], [3.26, 12.245, 6.344]], "Se": [[8.187, 1.439, 7.223], [0.994, 13.235, 9.438], [10.757, 13.218, 13.409], [4.609, 11.512, 4.53], [5.933, 1.947, 11.209], [12.127, 3.174, 6.756], [7.06, 5.099, 2.016], [8.196, 11.066, 2.168], [0.235, 11.254, 12.451], [5.529, 3.092, 4.697], [0.392, 7.715, 11.164], [1.011, 11.784, 5.745], [10.359, 6.751, 6.972], [1.7, 3.449, 5.399], [13.699, 8.762, 7.449], [11.759, 2.76, 13.068], [6.141, 7.946, 7.494], [11.333, 0.816, 9.648], [11.925, 12.568, 3.208], [11.46, 9.397, 0.325], [10.755, 10.592, 10.487], [3.667, 9.492, 11.342], [2.824, 2.624, 10.122], [4.78, 6.209, 12.927], [12.55, 5.673, 0.866], [3.657, 11.039, 8.339], [11.438, 12.357, 7.059], [7.828, 4.77, 11.738], [9.797, 7.285, 3.017], [12.689, 2.507, 2.861], [8.651, 9.643, 6.531], [9.136, 4.173, 4.664], [0.949, 13.256, 1.477], [8.55, 0.847, 3.234]]}}, "structure_relaxed_by_dft": {"cubic_cell_side_angstrom": 13.82, "positions_angstrom": {"As": [[0.247, 2.806, 9.547], [5.314, 2.35, 0.937], [7.736, 8.976, 11.405], [5.49, 8.398, 2.702], [3.584, 0.809, 6.908], [11.517, 10.317, 3.752], [2.415, 5.686, 7.269], [12.881, 4.013, 11.494], [7.451, 11.281, 7.619], [4.159, 13.004, 13.105], [11.116, 4.409, 9.785], [5.221, 6.421, 9.169], [12.904, 6.262, 4.527], [2.475, 2.972, 2.507], [9.482, 6.076, 12.886], [3.813, 6.795, 3.599], [6.412, 12.773, 5.969], [3.015, 2.696, 0.064], [3.945, 9.999, 1.627], [1.962, 6.027, 10.752], [2.387, 8.64, 4.505], [2.62, 6.227, 1.553], [4.5, 1.684, 3.206], [7.161, 12.713, 10.823], [6.038, 0.025, 0.578], [0.761, 9.118, 2.657], [12.341, 7.072, 12.589], [0.571, 5.233, 8.859], [9.154, 3.173, 10.51], [2.997, 7.419, 8.967], [7.249, 11.033, 12.628], [1.254, 1.558, 6.895], [8.389, 8.12, 13.601], [7.495, 0.762, 12.453], [2.194, 8.548, 0.707], [8.1, 3.756, 8.294]], "Ge": [[11.464, 0.345, 5.122], [10.084, 4.516, 7.002], [9.74, 9.885, 1.971], [10.437, 6.9, 9.705], [5.733, 9.769, 8.62], [10.119, 12.282, 9.167], [0.939, 7.176, 5.916], [0.347, 6.706, 2.467], [4.885, 13.691, 10.84], [13.168, 3.858, 4.777], [0.56, 13.395, 11.717], [0.188, 0.115, 5.193], [9.963, 11.065, 5.405], [3.07, 0.48, 9.286], [12.908, 7.423, 9.186], [12.019, 0.364, 11.738], [5.488, 8.061, 11.045], [4.851, 10.625, 13.21], [7.635, 2.384, 5.054], [12.065, 10.755, 12.219], [7.827, 6.464, 4.065], [0.822, 1.223, 3.044], [9.674, 5.148, 1.454], [8.226, 12.494, 4.331], [2.066, 0.455, 13.531], [6.339, 7.131, 0.749], [3.227, 12.211, 6.353]], "Se": [[8.104, 1.573, 7.262], [1.025, 13.113, 9.39], [10.723, 12.581, 12.97], [4.789, 11.569, 4.687], [5.853, 2.045, 11.252], [12.097, 3.182, 6.813], [7.113, 5.155, 1.932], [7.65, 11.146, 2.494], [0.556, 11.176, 12.575], [5.481, 3.346, 4.72], [0.56, 7.958, 11.229], [1.044, 11.74, 5.535], [10.424, 6.824, 7.125], [1.646, 3.414, 5.374], [13.767, 8.782, 7.411], [11.916, 2.39, 12.977], [5.812, 7.704, 7.228], [11.347, 0.658, 9.52], [11.611, 12.617, 3.045], [11.79, 9.025, 0.049], [11.632, 10.253, 9.979], [3.672, 9.632, 11.432], [2.546, 2.626, 10.323], [4.857, 6.452, 12.845], [12.936, 5.679, 0.627], [3.622, 11.004, 8.363], [11.379, 12.226, 6.939], [7.767, 4.782, 11.765], [9.87, 7.31, 2.845], [12.607, 2.589, 2.832], [8.573, 9.485, 6.478], [9.212, 4.228, 4.708], [0.727, 13.317, 1.414], [8.336, 0.911, 3.338]]}}, "run_times": ["melt and quench on a learned NEP in LAMMPS, and an anneal on PET-MAD-S 1.6, 6 runs (97 to 103 atoms): 1,687 to 1,845 s each on 4 vCPUs (AMD EPYC).", "r²SCAN+rVV10 relaxation in VASP, 6 runs (97 to 103 atoms): 539 to 2,002 s each on 16 vCPUs (AMD EPYC, Intel Xeon).", "r²SCAN response to a field in VASP, 4 runs (97 to 103 atoms): 1,143 to 4,625 s each on 16 vCPUs (AMD EPYC, Intel Xeon).", "r²SCAN+rVV10 force constants in VASP, 4 runs (97 to 103 atoms): 400 to 812 s each on 16 vCPUs (AMD EPYC).", "r²SCAN+rVV10 elastic constants in VASP, 6 runs (97 to 103 atoms): 691 to 1,659 s each on 16 vCPUs (AMD EPYC, Intel Xeon).", "HSE06 levels in VASP, 4 runs (97 to 103 atoms): 132 to 413 s each on 16 vCPUs (AMD EPYC, Intel Xeon).", "r²SCAN optical spectrum in VASP, 4 runs (97 to 103 atoms): 588 to 1,011 s each on 16 vCPUs (AMD EPYC)."]}